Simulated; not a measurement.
{"formula": "RbOsO4", "space_group": "I4_1/a", "property": "effective masses", "method": {"name": "r²SCAN without spin–orbit coupling or phonons, as the bare bands' conductivity masses, averaged over each edge's carriers at 300 K", "program": "The DFT code and BoltzTraP2 26.3.1"}, "notes": ["A carrier's mass is the harmonic mean over directions.", "The distance to the next band is the least at one k-point, among the states within 0.1 eV of the edge.", "Spin–orbit coupling on its heavy atoms can change the masses markedly.", "The moments are held in their order, which a real crystal may have lost at 300 K. Another order, even of nearly the same energy, can halve or double a heavy mass.", "Values are capped at 50 mₑ. A heavier mass is only rough, and the interpolation's noise can make it far too light.", "Coordinates of k are in the reciprocal axes of the conventional cell.", "The remaining notes are on the crystal's structure and ground state.", "r²SCAN can choose the wrong magnetic order, or give one to a crystal that really has none."], "caution": "Some of these results are doubtful; see the notes after them.", "structure": {"origin_choice": 2, "cell": {"a": 5.934, "c": 12.884}, "sites": [["Rb", "4a", 0, 0.25, 0.125], ["Os", "4b", 0, 0.25, 0.625], ["O", "16f", 0.1226, 0.0303, 0.6946]], "relaxed_in": "r²SCAN", "starting_structure": "a calculated one, made by putting other elements into a structure from the Materials Project or the Crystallography Open Database and relaxing it with the learned potential PET-OMat"}, "values": {"electron_mass_mₑ": 5.9, "electron_masses_by_direction_mₑ": {"in the ab plane": 4.1, "along c": "over 50"}, "electron_density_of_states_mass_mₑ": 6.2, "effective_density_of_conduction_states_at_300_K_per_cm3": 3.9e+20, "conduction_bottom_at": "zone-boundary point k = (0, 0, 1)", "distance_to_the_next_conduction_band_of_its_spin_eV": 0.26, "hole_mass_mₑ": 18, "hole_masses_by_direction_mₑ": {"in the ab plane": 12, "along c": "over 50"}, "hole_density_of_states_mass_mₑ": 24, "effective_density_of_valence_states_at_300_K_per_cm3": 2.9e+21, "valence_top_at": "zone-boundary point k = (0.5, 0, 0.5)", "distance_to_the_next_valence_band_of_its_spin_eV": "over 3"}, "ground_state": {"method": "r²SCAN", "program": "dft", "energy_above_hull_meV_per_atom": 0, "magnetic_order": "antiferromagnetic"}, "notes_on_the_results": {"notes": ["Electrons, whose edge lies at the zone-boundary point k = (0, 0, 1): 4.06 mₑ in the ab plane and 63 along c, with a harmonic mean of 5.90. Their density-of-states mass, with all bands and valleys, is 6.21 mₑ. At the edge's own wavevector, the next band of its spin lies 0.27 eV higher. Among the states within 0.1 eV of the edge, that vertical distance falls to about 0.26 eV.", "Holes, whose edge lies at the zone-boundary point k = (0.5, 0, 0.5): 12.0 mₑ in the ab plane and 1500 along c, with a harmonic mean of 17.9. Their density-of-states mass, with all bands and valleys, is 23.9 mₑ. At the edge's own wavevector, the next band of its spin lies 3.15 eV lower. Among the states within 0.1 eV of the edge, that vertical distance falls to about 3.01 eV.", "The gap of these bands, 0.51 eV, is well under HSE06's, 1.80, but HSE06 can overstate the gaps of such compounds, so either may be the nearer.", "The real crystal may be a metal, without these band edges.", "The remaining notes are on the crystal's structure and ground state.", "Where a spin is spread over several atoms, as here, the gap in r²SCAN was typically about half of HSE06's in our tests."], "on_the_method": {"known_error": "We have no test on magnets or on bands as narrow as its electrons' and holes', whose masses depend strongly on the functional, and whose real carriers often hop as small polarons."}}, "run_times": {"this_property": ["r²SCAN single point with band energies, 5 runs (12 atoms, 200 k-points, spin-polarised): from 14 s (bands at 39 k-points) to 55 s (bands at 320 k-points) on 16 vCPUs, summing to 2.4 min.", "BoltzTraP2, band interpolation and Boltzmann transport (12 atoms, 6 bands, 207 irreducible k-points): 5 s on 4 vCPUs (Intel Xeon).", "Together these used 38 vCPU-minutes."]}}